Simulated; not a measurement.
{"material": "amorphous SiO₂/largely crystalline HfO₂ with an oxide layer of 75% V and 25% La", "family": "dipole layers between amorphous silica and largely crystalline hafnia", "design": {"dopant": "La", "codopant": "V", "share": 75}, "added_cations_1e14_per_cm2": {"La": 1.81, "V": 5.44}, "method": "Learned potentials made this structure. NEP89 quenched the two films, and PET-MAD relaxed them, and then, with every mass set to 25 u, melted the middle of the stack at 5000 K, held it at 3200 K for 4.5 ps, cooled it to 1400 K in 9 ps and then to 100 K, and relaxed it. r²SCAN at 500 eV (PAW, Γ point, dipole correction) then relaxed it for up to 12 steps, towards 0.12 eV/Å. Atoms tagged 0 stayed where the potentials put them, and those tagged 2 moved as one body. The undoped stacks' and crystalline oxides' values were calculated beforehand in the DFT code, with the same PAW files. A threshold shift is the vacuum step of a blank, which is the same stack with a layer of HfO₂, less this stack's.", "check_against_measurements": "This method missed its check: for six elements, differences between mean shifts were 0.32 V off, where 0.25 was allowed and predicting no change gives 0.44. That supports a large change's direction, and not its size. The other quantities are unchecked. No measured shift was compared for V.", "limits": "There is no silicon channel, gate metal or fixed charge, and the layer was put at the interface by hand. The potentials have no explicit long-range electrostatics. PET-MAD's energies favour large dipoles more than r²SCAN's do, so it probably exaggerates differences between layers. The slab's free faces can set its gap. The melt's height is fixed by an assumed volume for each oxide, which the added thickness mostly repeats.", "note": "This is one small glass. Its step scatters from glass to glass by 0.6 to 1.2 V, depending on the layer, so only the mean of many is a prediction. A state's shares are as the DFT code divides it among the atoms, and another division would give other shares.", "zero_of_the_shifts": "The blank only adds HfO₂ to HfO₂, which should shift nothing, yet its vacuum step lies 0.26 ± 0.05 V from that of the stack with no layer, for an unknown cause. So the zero of these shifts is unsure by about that much, and those from the blank were mostly more negative than the measured ones.", "threshold_shift_of_all_cells_V": {"mean": -0.343, "standard_error": 0.073, "cells": 127, "mean_from_the_stack_with_no_layer": -0.077}, "r2SCAN": {"vacuum_step_hafnia_less_silica_eV": -1.893, "slab_gap_eV": 1.991, "highest_filled_state_shares": {"Si": 0.0, "O": 0.94, "Hf": 0.0, "V": 0.03, "La": 0.02}, "lowest_empty_state_shares": {"Si": 0.0, "O": 0.23, "Hf": 0.03, "V": 0.73, "La": 0.0}, "threshold_shift_V": 0.2, "largest_force_left_eV_per_angstrom": 0.1, "dopants": {"La": {"effective_coordination_number": 5.17, "oxygen_bond_angstrom": 2.405, "share_of_its_oxygens_on_Si": 0.33, "share_of_its_oxygens_on_Hf": 0.33}, "V": {"effective_coordination_number": 3.79, "oxygen_bond_angstrom": 1.714, "share_of_its_oxygens_on_Si": 0.24, "share_of_its_oxygens_on_Hf": 0.44}}, "Si_O_Si_bridges": 43, "oxygens_on_one_Si": 10, "O_O_bonds": 0}, "structure_from_the_learned_potentials": {"cell_angstrom": [10.5, 10.5, 30.0], "elements": "Si O O O O O Si O O O O O Si Si O Si O O O Si O O O Si O Si Si Si O O Si Si O Si Si Si O O O Si Si O Si O O Si O O O O O Si O Si O O O O Si O Si O Si O O O O O O O O O O O O O O O Hf Hf O O O O O Hf Hf Hf Hf O O O O O O O Hf O Hf Hf O Hf O Hf Hf O O O O O Hf O O O O O O Hf O O O Hf O O Hf Hf O Hf O O Hf O Hf Hf O Hf O O O O O O Hf Hf O O V La O O O O V V O O O O La O O O O O O V V O V O", "tags": "11011111001111111000010010000111011000100000100000101010101000101110011111122212122121211121221121222221222111211212211212111112221221221112221111111111111111111111111111", "positions_angstrom": [[0.191, 2.771, 11.492], [2.436, 6.96, 13.872], [5.498, 1.942, 7.828], [5.275, 9.353, 11.862], [9.475, 2.209, 12.447], [3.584, 8.391, 9.795], [2.73, 7.034, 9.41], [8.399, 5.816, 11.963], [8.62, 5.064, 6.729], [3.021, 6.167, 8.035], [4.268, 1.376, 12.236], [7.495, 3.525, 11.302], [4.958, 9.088, 10.259], [7.849, 2.37, 12.402], [4.67, 6.261, 12.79], [0.178, 8.179, 16.484], [5.885, 5.48, 10.746], [2.45, 4.68, 5.826], [6.457, 4.384, 8.057], [3.416, 8.642, 6.29], [3.221, 0.674, 7.468], [8.114, 5.612, 9.39], [1.993, 8.897, 7.085], [6.089, 3.212, 7.006], [0.193, 7.071, 12.077], [8.752, 9.887, 7.351], [2.376, 6.126, 6.52], [6.188, 8.374, 7.84], [5.011, 3.895, 6.003], [3.426, 2.006, 9.898], [4.422, 5.398, 11.447], [5.46, 0.494, 11.594], [9.232, 0.253, 6.051], [7.477, 5.109, 10.821], [9.984, 5.592, 12.32], [0.744, 7.982, 7.612], [3.233, 3.182, 7.821], [9.786, 8.64, 7.523], [1.193, 7.553, 9.15], [7.53, 5.58, 7.844], [8.826, 3.444, 6.63], [0.48, 1.343, 7.668], [0.002, 1.269, 6.109], [3.533, 9.895, 5.259], [3.174, 6.03, 10.6], [3.462, 3.5, 6.222], [7.404, 2.807, 6.158], [4.726, 8.61, 7.223], [8.807, 0.345, 8.67], [3.287, 2.171, 5.315], [4.036, 5.67, 15.297], [3.953, 1.818, 8.37], [1.732, 2.443, 11.928], [2.821, 0.724, 5.862], [3.951, 3.888, 11.763], [9.991, 2.781, 5.702], [6.931, 1.08, 11.939], [9.069, 2.975, 8.172], [4.052, 6.816, 14.159], [6.768, 6.92, 7.422], [9.789, 1.638, 8.729], [0.836, 6.633, 6.682], [3.292, 2.437, 11.45], [7.237, 9.408, 7.177], [5.15, 0.21, 9.961], [10.446, 1.943, 10.134], [0.026, 4.384, 11.32], [3.229, 7.18, 5.608], [1.272, 0.677, 5.348], [0.363, 8.394, 14.876], [7.461, 2.582, 13.996], [6.157, 8.371, 9.451], [9.526, 9.197, 16.987], [1.254, 6.386, 19.856], [6.152, 1.788, 20.791], [10.035, 5.336, 24.692], [1.978, 5.342, 24.731], [7.546, 3.594, 22.923], [2.296, 1.733, 19.41], [0.83, 0.086, 24.312], [9.643, 4.781, 18.81], [10.072, 3.586, 22.734], [1.979, 8.836, 24.731], [0.584, 0.956, 15.893], [4.78, 5.348, 24.673], [10.147, 0.053, 20.592], [3.41, 8.841, 23.196], [10.166, 3.369, 20.457], [10.081, 7.252, 20.67], [8.966, 8.89, 21.195], [4.781, 1.847, 24.674], [8.692, 10.362, 19.118], [10.072, 7.088, 22.735], [4.821, 7.093, 22.714], [4.151, 4.074, 19.008], [3.674, 1.907, 20.946], [8.663, 5.344, 23.219], [3.664, 8.779, 21.047], [8.662, 1.844, 23.219], [0.83, 7.089, 24.313], [7.548, 7.096, 22.923], [6.071, 0.096, 24.306], [4.78, 8.845, 24.67], [2.369, 8.742, 19.161], [0.832, 3.588, 24.313], [2.292, 0.088, 22.913], [4.82, 3.591, 22.718], [10.004, 3.871, 16.291], [3.298, 0.249, 15.821], [3.637, 5.372, 21.053], [6.072, 3.595, 24.306], [10.31, 6.558, 16.602], [6.222, 0.195, 18.851], [7.22, 5.346, 24.736], [1.587, 3.795, 19.791], [2.294, 3.591, 22.916], [10.035, 8.844, 24.69], [7.264, 8.816, 18.759], [1.641, 9.284, 12.618], [1.982, 1.837, 24.731], [2.428, 2.288, 17.522], [6.072, 7.096, 24.303], [6.212, 6.819, 18.834], [8.722, 7.324, 19.176], [4.941, 7.062, 20.575], [7.67, 5.512, 19.443], [8.776, 1.838, 21.065], [3.412, 1.84, 23.199], [7.223, 1.847, 24.741], [7.544, 0.097, 22.924], [5.196, 3.633, 20.656], [7.22, 8.847, 24.737], [3.41, 5.343, 23.199], [4.977, 0.05, 20.535], [2.292, 7.091, 22.912], [8.662, 8.846, 23.217], [6.152, 8.788, 20.475], [9.596, 2.247, 18.801], [0.851, 1.718, 20.892], [4.819, 0.094, 22.718], [10.04, 1.838, 24.687], [10.07, 0.084, 22.732], [9.897, 0.666, 17.384], [7.546, 1.686, 19.288], [4.768, 8.155, 14.699], [0.888, 8.862, 20.529], [2.494, 5.281, 19.302], [1.601, 4.768, 15.203], [7.702, 5.322, 17.18], [5.849, 3.032, 16.192], [1.499, 8.345, 17.405], [3.446, 10.479, 19.159], [9.408, 5.131, 17.131], [1.083, 7.99, 13.31], [10.391, 5.175, 13.806], [6.011, 0.499, 15.17], [7.981, 1.486, 16.861], [7.394, 8.819, 14.411], [5.133, 5.137, 17.186], [0.885, 0.235, 18.81], [2.38, 5.258, 17.649], [9.074, 5.316, 21.071], [6.507, 8.738, 16.9], [2.539, 2.744, 14.808], [6.255, 5.397, 20.936], [2.292, 1.487, 15.943], [6.127, 9.173, 15.27], [6.867, 3.626, 19.148], [6.878, 1.932, 15.548], [3.61, 7.088, 19.022]]}, "structure_after_r2SCAN": {"cell_angstrom": [10.5, 10.5, 30.0], "elements": "Si O O O O O Si O O O O O Si Si O Si O O O Si O O O Si O Si Si Si O O Si Si O Si Si Si O O O Si Si O Si O O Si O O O O O Si O Si O O O O Si O Si O Si O O O O O O O O O O O O O O O Hf Hf O O O O O Hf Hf Hf Hf O O O O O O O Hf O Hf Hf O Hf O Hf Hf O O O O O Hf O O O O O O Hf O O O Hf O O Hf Hf O Hf O O Hf O Hf Hf O Hf O O O O O O Hf Hf O O V La O O O O V V O O O O La O O O O O O V V O V O", "tags": "11011111001111111000010010000111011000100000100000101010101000101110011111122212122121211121221121222221222111211212211212111112221221221112221111111111111111111111111111", "positions_angstrom": [[0.094, 2.78, 11.495], [2.199, 6.923, 13.682], [5.498, 1.942, 7.828], [5.221, 9.34, 11.858], [9.356, 2.227, 12.439], [3.578, 8.316, 9.825], [2.69, 6.998, 9.409], [8.199, 5.815, 11.945], [8.62, 5.064, 6.729], [3.021, 6.167, 8.035], [4.167, 1.341, 12.231], [7.381, 3.51, 11.232], [4.934, 9.059, 10.252], [7.728, 2.371, 12.347], [4.545, 6.226, 12.762], [-0.195, 8.135, 16.324], [5.755, 5.468, 10.68], [2.45, 4.68, 5.826], [6.457, 4.384, 8.057], [3.416, 8.642, 6.29], [3.221, 0.674, 7.468], [8.072, 5.618, 9.398], [1.993, 8.897, 7.085], [6.089, 3.212, 7.006], [-0.006, 7.084, 11.91], [8.752, 9.887, 7.351], [2.376, 6.126, 6.52], [6.188, 8.374, 7.84], [5.011, 3.895, 6.003], [3.387, 2.009, 9.891], [4.315, 5.358, 11.417], [5.368, 0.476, 11.579], [9.232, 0.253, 6.051], [7.341, 5.097, 10.77], [9.788, 5.624, 12.242], [0.744, 7.982, 7.612], [3.233, 3.182, 7.821], [9.786, 8.64, 7.523], [1.171, 7.548, 9.148], [7.53, 5.58, 7.844], [8.826, 3.444, 6.63], [0.48, 1.343, 7.668], [0.002, 1.269, 6.109], [3.533, 9.895, 5.259], [3.045, 5.961, 10.596], [3.462, 3.5, 6.222], [7.404, 2.807, 6.158], [4.726, 8.61, 7.223], [8.807, 0.345, 8.67], [3.287, 2.171, 5.315], [3.689, 5.61, 15.201], [3.953, 1.818, 8.37], [1.646, 2.466, 11.904], [2.821, 0.724, 5.862], [3.9, 3.847, 11.769], [9.991, 2.781, 5.702], [6.845, 1.068, 11.878], [9.069, 2.975, 8.172], [3.782, 6.754, 14.066], [6.768, 6.92, 7.422], [9.789, 1.638, 8.729], [0.836, 6.633, 6.682], [3.21, 2.417, 11.44], [7.237, 9.408, 7.177], [5.066, 0.185, 9.946], [10.394, 1.93, 10.153], [-0.112, 4.389, 11.319], [3.229, 7.18, 5.608], [1.272, 0.677, 5.348], [0.094, 8.32, 14.73], [7.256, 2.6, 13.918], [6.154, 8.378, 9.452], [9.165, 9.179, 16.776], [0.755, 6.282, 19.754], [5.686, 1.719, 20.665], [9.531, 5.267, 24.553], [1.474, 5.273, 24.592], [7.042, 3.524, 22.784], [1.828, 1.683, 19.278], [0.326, 0.017, 24.173], [9.174, 4.725, 18.665], [9.568, 3.516, 22.596], [1.475, 8.766, 24.592], [0.192, 0.933, 15.749], [4.276, 5.279, 24.534], [9.664, -0.01, 20.448], [2.906, 8.771, 23.058], [9.699, 3.305, 20.317], [9.598, 7.181, 20.537], [8.46, 8.826, 21.038], [4.277, 1.778, 24.536], [8.241, 10.296, 18.945], [9.568, 7.018, 22.596], [4.317, 7.023, 22.575], [3.678, 3.982, 18.9], [3.198, 1.841, 20.818], [8.159, 5.274, 23.08], [3.166, 8.725, 20.916], [8.159, 1.774, 23.08], [0.326, 7.019, 24.174], [7.044, 7.026, 22.784], [5.567, 0.027, 24.168], [4.276, 8.776, 24.532], [1.913, 8.698, 19.043], [0.328, 3.518, 24.175], [1.788, 0.019, 22.774], [4.316, 3.522, 22.579], [9.568, 3.86, 16.149], [2.933, 0.293, 15.594], [3.138, 5.3, 20.916], [5.569, 3.525, 24.167], [9.876, 6.535, 16.486], [5.761, 0.118, 18.745], [6.716, 5.276, 24.597], [1.109, 3.722, 19.647], [1.791, 3.522, 22.777], [9.531, 8.775, 24.552], [6.807, 8.74, 18.69], [1.41, 9.305, 12.531], [1.478, 1.768, 24.592], [2.021, 2.234, 17.39], [5.569, 7.026, 24.164], [5.733, 6.751, 18.715], [8.254, 7.243, 19.035], [4.462, 6.993, 20.446], [7.193, 5.438, 19.311], [8.291, 1.765, 20.923], [2.908, 1.771, 23.06], [6.719, 1.778, 24.602], [7.04, 0.028, 22.786], [4.732, 3.551, 20.535], [6.716, 8.778, 24.598], [2.907, 5.274, 23.06], [4.5, -0.01, 20.406], [1.788, 7.021, 22.773], [8.158, 8.777, 23.078], [5.653, 8.718, 20.378], [9.132, 2.188, 18.676], [0.372, 1.652, 20.762], [4.315, 0.024, 22.579], [9.536, 1.768, 24.548], [9.567, 0.015, 22.593], [9.491, 0.617, 17.227], [7.079, 1.616, 19.152], [4.435, 8.102, 14.66], [0.388, 8.788, 20.36], [2.034, 5.223, 19.201], [1.255, 4.822, 15.166], [7.235, 5.258, 17.038], [5.381, 2.838, 15.962], [1.11, 8.292, 17.264], [2.987, 10.43, 19.025], [8.952, 5.106, 16.988], [0.851, 7.984, 13.169], [10.127, 5.3, 13.758], [5.836, 0.347, 14.847], [7.574, 1.437, 16.699], [7.112, 8.476, 14.321], [4.744, 4.907, 17.061], [0.428, 0.191, 18.679], [1.95, 5.208, 17.545], [8.576, 5.246, 20.931], [6.188, 8.713, 16.787], [2.121, 2.79, 14.698], [5.771, 5.321, 20.807], [1.889, 1.489, 15.785], [5.878, 9.03, 15.124], [6.375, 3.553, 18.991], [6.533, 1.839, 15.352], [3.112, 7.021, 18.934]]}, "run_times": ["melt and quench of 2 cells with the learned potential PET-MAD, 64 runs (170 atoms): 3,049 to 9,246 s each on 4 vCPUs (AMD EPYC).", "r²SCAN relaxation, 128 runs (170 atoms): 120 to 1,245 s each on 16 vCPUs (AMD EPYC, Intel Xeon).", "HSE06 single point, 4 runs (170 atoms): 857 to 1,393 s each on 16 vCPUs (AMD EPYC, Intel Xeon)."]}